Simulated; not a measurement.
{"formula": "ReF5", "space_group": "C2/c", "property": "effective masses", "method": {"name": "r²SCAN+rVV10 without spin–orbit coupling or phonons, as the bare bands' conductivity masses, averaged over each edge's carriers at 300 K", "program": "The DFT code and BoltzTraP2 26.3.1"}, "notes": ["A carrier's mass is the harmonic mean over directions.", "The distance to the next band is the least at one k-point, among the states within 0.1 eV of the edge.", "Spin–orbit coupling on its heavy atoms can change the masses markedly.", "The moments are held in their order, which a real crystal may have lost at 300 K. Another order, even of nearly the same energy, can halve or double a heavy mass.", "Values are capped at 50 mₑ. A heavier mass is only rough, and the interpolation's noise can make it far too light.", "Coordinates of k are in the reciprocal axes of the conventional cell.", "The remaining notes are on the crystal's structure and ground state.", "Without a U, the gap in r²SCAN+rVV10 of a compound with moments on an open d shell can be several times too narrow.", "With spin–orbit coupling a gap in r²SCAN+rVV10 is usually too narrow, so it needn't be nearer the real one than the gap without.", "The magnetic orders were compared without spin–orbit coupling, which is strong on Re, and can change which is lowest.", "r²SCAN+rVV10 can choose the wrong magnetic order, or give one to a crystal that really has none."], "caution": "Some of these results are doubtful; see the notes after them.", "structure": {"cell": {"a": 9.412, "b": 4.855, "c": 7.434, "beta": 113.49}, "sites": [["Re", "4a", 0, 0, 0], ["F", "4e", 0, 0.1532, 0.25], ["F", "8f", 0.0925, 0.3139, 0.9551], ["F", "8f", 0.193, 0.1514, 0.6403]], "relaxed_in": "r²SCAN+rVV10", "starting_structure": "a calculated one from the Alexandria database"}, "values": {"electron_mass_mₑ": 18, "electron_masses_by_direction_mₑ": {"along a": 9.8, "along b": 15, "normal to the ab plane": "over 50"}, "electron_density_of_states_mass_mₑ": 16, "effective_density_of_conduction_states_at_300_K_per_cm3": 1.6e+21, "conduction_bottom_at": "zone-boundary point k = (0.5, 0.5, 0)", "distance_to_the_next_conduction_band_of_its_spin_eV": 0.57, "hole_mass_mₑ": 13, "hole_masses_by_direction_mₑ": {"at 2° from [10−1]": 7.5, "at 16° from [101]": 16, "along b": 34}, "hole_density_of_states_mass_mₑ": 16, "effective_density_of_valence_states_at_300_K_per_cm3": 1.5e+21, "valence_top_at": "zone-boundary point k = (0.5, 0.5, −0.5)", "distance_to_the_next_valence_band_of_its_spin_eV": 0.03}, "ground_state": {"method": "r²SCAN+rVV10", "program": "dft", "energy_above_hull_meV_per_atom": 18, "magnetic_order": "antiferromagnetic"}, "notes_on_the_results": {"notes": ["The conduction band comes within 0.02 eV of its bottom at the zone-boundary point k = (0.5, 0.5, −0.5) too.", "Electrons, whose edge lies at the zone-boundary point k = (0.5, 0.5, 0): 9.81 mₑ along a, 15.4 along b and 2100 normal to the ab plane, with a harmonic mean of 17.9. Their band comes within 0.02 eV of that edge at the zone-boundary point k = (0.5, 0.5, −0.5), where the gap counts as direct. Their density-of-states mass, with all bands and valleys, is 16.1 mₑ. At the edge's own wavevector, the next band of its spin lies 0.66 eV higher. Among the states within 0.1 eV of the edge, that vertical distance falls to about 0.57 eV.", "The gap of these bands, 1.14 eV, is well under HSE06's, 2.65, so their edges may be other states than the real ones, or have other shapes.", "The remaining notes are on the crystal's structure and ground state.", "The crystal's relaxation moved far from the starting structure."], "on_the_method": {"known_error": "We have no test on magnets or on bands as narrow as its electrons' and holes', whose masses depend strongly on the functional, and whose real carriers often hop as small polarons."}}, "run_times": {"this_property": ["r²SCAN+rVV10 single point with band energies, 4 runs (12 atoms, 240 k-points, spin-polarised): from 13 s (bands at 320 k-points) to 40 s (bands at 188 k-points) on 16 vCPUs, summing to 91 s.", "BoltzTraP2, band interpolation and Boltzmann transport (12 atoms, 6 bands, 351 irreducible k-points): 6 s on 4 vCPUs (AMD EPYC).", "Together these used 25 vCPU-minutes."]}}